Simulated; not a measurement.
{"property": "adsorption energy beyond DFT", "adsorbate": "AlCl3", "adsorbate_name": "aluminium trichloride", "adsorbate_formula": "AlCl3", "surface": "dried amorphous SiO₂, with strained, exposed Si and 1.4 free OH per nm²", "series": ["Adsorption of the methylaluminium chlorides on dried amorphous SiO₂, with strained, exposed Si and 1.4 free OH per nm², changing the number of Cl", "Adsorption of compounds of Al on dried amorphous SiO₂, with strained, exposed Si and 1.4 free OH per nm², changing the ligands", "Adsorption of AlCl3 on amorphous SiO₂, changing how the surface is ended"], "definition": "The energy of the slab with one adsorbate, less those of the relaxed clean slab and the free adsorbate, so that a negative one means binding. It has no zero-point, thermal or spin–orbit term.", "slab": "The slab was cut from a glass that the learned potential PET-MAD-S 1.6 quenched from the melt, and that r²SCAN+rVV10 relaxed to zero stress. Its lower part is held, and the cut bonds there are capped with H or OH. That potential chose which silanols to condense, and annealed the top, and r²SCAN+rVV10 then chose among several forms. Its cell has 58 O, 29 Si and 8 H, and one adsorbate on one side, which is 0.69 per nm².", "structures": "A value beyond DFT is from single points on r²SCAN+rVV10's lattice and structures, and not at its own minimum. The structure with the adsorbate is the lowest found in which it stays whole, from poses that learned potentials proposed. Its Al is bonded to 1 O of the surface.", "methods": {"RPA": "Exact exchange and the RPA's correlation on PBEsol's orbitals, with PAW, cutoffs of 570 eV for the orbitals and 200 eV for the response, and the DFT code's own corrections for that cutoff and for the mesh. It takes the whole slab, without spin, in a cell 22 Å high, with the Γ point, and the free adsorbate in a box. rSE adds renormalised single excitations.", "CCSD(T)-corrected": "The slab's value in RPA+rSE, plus CCSD(T)'s less RPA+rSE's on the slab's atoms that lie round the adsorbate, which are cut alike from the clean slab. With H on their 15 cut bonds they make a cluster of 2 separate pieces, H10O6Si4 and H6O4Si2. CCSD(T) is MP2, extrapolated from triple- and quadruple-zeta sets with half of the counterpoise correction, plus its difference from MP2 in the smaller set, with frozen cores, frozen natural orbitals and a tolerance of 1 meV. The sets are correlation-consistent, with diffuse functions on Cl and O. The cluster's RPA is extrapolated like its MP2, and its functionals take the larger set.", "the functionals": "Plane-wave PAW DFT, with a dipole correction and Gaussian smearing of 0.01 eV, extrapolated to none. r²SCAN+rVV10 relaxed the slabs at a cutoff of 570 eV with the Γ point. rev-vdW-DF2, RPBE-D3, HSE06-D3 and ωB97M-V are self-consistent single points on those structures, at 510 eV (570 for ωB97M-V). D3 is the dftd3 library's, with zero damping for RPBE and Becke–Johnson damping for HSE06. The free adsorbate is in a box, at Γ. The DFT code's cutoffs are the middle of a smooth edge, and its single points have its search for lower electronic states. The slab's runs have no spin, and that with the adsorbate was tested for a magnetic state."}, "known_errors": {"beyond DFT": "This sort of face and adsorbate is unchecked against measurements. Against 14 measured energies of small molecules on hydroxylated silica, CCSD(T)-corrected erred by 0.43 eV (79%) on average, nearly all by binding too strongly, which missed our marks; r²SCAN+rVV10 erred by 0.51 eV (95%) in the same cases. All but one set a powder against the best site of one patch of glass, which is a hollow or a strained Si. In tests of convergence alone, a finer mesh or a higher response cutoff moved the RPA by 0.01 eV (1%) on average. A larger cluster moved the corrected value by 0.01 eV (1%). It also keeps the difference between RPA+rSE in plane waves and in Gaussians, which was 0.02 eV (2%) on average and 0.09 eV at most.", "the functionals": "Against 14 measured energies of small molecules on hydroxylated silica, r²SCAN+rVV10 failed our check. It missed them by 0.51 eV on average (95% of their mean), mostly binding too strongly, and changes between like cases by 0.30 eV (326%). The other methods' errors in the energies were 83% in rev-vdW-DF2, 78% in RPBE-D3, 101% in HSE06-D3 and 93% in ωB97M-V. All but one of those cases set a powder against the best site of a small patch of glass, which has deep hollows and strained Si. They leave out additions across a Si–O bond, by a rule made after the first results. On quartz, the one crystal, r²SCAN+rVV10's error was 5%. None of those adsorbates had Al or Cl. In 76 adsorptions of molecules on silicon and, less often, its oxide and nitride, mostly weak ones, the mean differences from our values corrected to CCSD(T) were 8% (0.05 eV) for r²SCAN+rVV10, 10% for rev-vdW-DF2, 12% for ωB97M-V, 15% for RPBE-D3 and 17% for HSE06-D3. In 70 random cases, two searches that were at least as thorough as this one differed by over 0.05 eV in five (by up to 1.2 eV, or about 50%), and in a sixth only one of them found a minimum with the molecule whole. So a lower structure is missed in a few per cent or more. In 25 cases, 1.3 to 2 times the area moved the energy by 0.02 eV on average (1%), and 0.19 at most. In 27 cases on nine crystalline faces, a slab half as thick again moved it by 0.01 eV on average (1%) and 0.08 at most, but on rutile TiO₂(110) the thickness moved it by up to 0.3 eV (12%). "}, "notes": ["This is one patch of 1.5 nm² of one glass, whose sites differ from each other and from other patches'. It has strained small rings, and hollows about 5 Å deep. Its two silanols are a vicinal pair, with no hydrogen bond. One top Si is strongly flattened, and may be unusually reactive.", "The energies count from a single molecule, but its vapour can be largely dimers or larger clusters, from which it would bind less strongly.", "The energies here count from a higher, metastable form.", "In r²SCAN+rVV10 the search also met a lower product of a reaction, so the whole adsorbate is at best metastable."], "adsorption_energy_eV": {"CCSD(T)-corrected": -1.52, "RPA+rSE": -1.49, "RPA": -1.39, "r²SCAN+rVV10": -1.6, "rev-vdW-DF2": -1.37, "RPBE-D3": -1.27, "HSE06-D3": -1.67, "ωB97M-V": -1.61}, "agreement": "All the methods agree on the sign.", "by_how_much_each_binds_more_than_that_CCSD(T)_value_percent": {"RPA+rSE": -2, "RPA": -9, "r²SCAN+rVV10": 5, "rev-vdW-DF2": -10, "RPBE-D3": -16, "HSE06-D3": 10, "ωB97M-V": 6}, "parts_of_RPA+rSE_eV": {"without_correlation": -0.71, "RPA_correlation": -0.68, "single_excitations": -0.1}, "the_cluster": {"adsorption_energy_on_it_alone_eV": {"r²SCAN+rVV10": -1.61, "ωB97M-V": -1.59, "Hartree–Fock": -0.99, "MP2": -1.56, "RPA": -1.39, "RPA+rSE": -1.5, "CCSD(T)": -1.53}, "the_slab's_CCSD(T)_value_with_r²SCAN+rVV10_in_place_of_RPA+rSE_eV": -1.52, "whole_counterpoise_correction_of_extrapolated_MP2_eV": 0.022, "largest_T1_diagnostic": 0.012, "structure": {"about": "In Å, with z along the outward normal. The cluster's last 15 H are its caps.", "adsorbate": ["Al 0.00 0.00 0.00", "Cl -0.66 1.98 0.35", "Cl -0.79 -0.98 -1.70", "Cl 0.23 -1.23 1.69"], "cluster": ["O -1.41 1.01 -4.51", "Si -0.47 2.31 -4.21", "O -3.72 -1.49 -3.49", "O -1.20 3.28 -3.16", "O 2.58 -0.20 -3.03", "Si -4.28 0.05 -3.39", "Si -1.90 4.32 -2.14", "O 4.30 0.07 -1.06", "Si 2.83 -0.48 -1.46", "O -3.06 3.48 -1.31", "Si 2.02 -3.49 -1.42", "Si -4.31 2.48 -1.75", "O -0.66 5.06 -1.31", "O -3.56 1.20 -2.47", "O 1.76 0.47 -0.57", "H 1.90 1.42 -0.53", "O 2.40 -1.95 -0.91", "H -2.14 0.96 -5.13", "H -0.21 3.07 -5.46", "H 0.83 1.81 -3.69", "H -3.96 -2.25 -4.03", "H 2.37 0.45 -3.71", "H -4.12 0.63 -4.75", "H -5.66 -0.01 -2.84", "H -2.60 5.42 -2.85", "H 5.25 0.18 -1.14", "H 1.75 -3.17 -2.85", "H 0.89 -4.43 -1.22", "H 3.18 -4.29 -0.98", "H -5.22 3.34 -2.54", "H -5.29 1.77 -0.89", "H 0.06 5.61 -1.65"]}}, "run_times": ["r²SCAN+rVV10 and ωB97M-V on capped clusters or the free adsorbate, in a quadruple-zeta basis, in the DFT code (36 atoms): 14 s on one H200.", "r²SCAN+rVV10 and ωB97M-V on capped clusters or the free adsorbate, in a quadruple-zeta basis, in the DFT code (4 atoms): 3 s on 16 vCPUs (AMD EPYC).", "MP2 on capped clusters or the adsorbate, in triple- and quadruple-zeta bases, in the DFT code (36 atoms): 89 s on one H200.", "MP2 on capped clusters or the adsorbate, in triple- and quadruple-zeta bases, in the DFT code (4 atoms): 4 s on 16 vCPUs (AMD EPYC).", "the RPA on PBEsol's orbitals, for capped clusters or the adsorbate, in triple- and quadruple-zeta bases, in the DFT code (36 atoms): 82 s on one H200.", "the RPA on PBEsol's orbitals, for capped clusters or the adsorbate, in triple- and quadruple-zeta bases, in the DFT code (4 atoms): 5 s on 16 vCPUs (AMD EPYC).", "CCSD(T) on capped clusters or the free adsorbate, in a triple-zeta basis, in the DFT code (36 atoms): 29 s on one H200.", "CCSD(T) on capped clusters or the free adsorbate, in a triple-zeta basis, in the DFT code (4 atoms): 4 s on 16 vCPUs (AMD EPYC).", "the RPA on PBEsol's orbitals, in the DFT code (99 atoms): 84 s on one H200.", "the RPA on PBEsol's orbitals, in the DFT code (95 atoms): 72 s on one H100.", "the RPA on PBEsol's orbitals, for the free adsorbate, in the DFT code (4 atoms): 21 s on one H100."]}